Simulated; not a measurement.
{"formula": "CuAgAu2", "space_group": "I4/mmm", "property": "band gap", "method": {"name": "HSE06, without phonons or spin–orbit coupling", "program": "dft", "known_error": "In our tests HSE06 closed several narrow gaps, of up to 0.3 eV, and an optical one of 0.75 eV. A zero can also be false where the real crystal has a lower symmetry."}, "structure": {"cell": {"a": 4.015, "c": 7.951}, "sites": [["Cu", "2a", 0, 0, 0], ["Ag", "2b", 0, 0, 0.5], ["Au", "4d", 0, 0.5, 0.25]], "relaxed_in": "r²SCAN", "starting_structure": "a calculated one from the Alexandria database"}, "values": {"band_gap_eV": 0.0, "band_gap_with_spin_orbit_eV": null}, "ground_state": {"method": "r²SCAN", "program": "dft", "energy_above_hull_meV_per_atom": 45, "band_gap_eV": 0.0, "band_gap_with_spin_orbit_eV": 0.0, "magnetic_order": "none"}, "notes_on_the_results": {"notes": ["HSE06 with spin–orbit coupling wasn't run, since so plain a metal would have no gap with it either.", "The remaining notes are on the crystal's structure and ground state.", "The crystal lies 45 meV per atom above another structure of this formula, one from Alexandria in space group P4/mmm."]}, "run_times": {"this_property": ["HSE06 single point with band energies (4 atoms, 245 k-points, bands at 8 k-points): 21 s on 16 vCPUs (Intel Xeon)."]}}